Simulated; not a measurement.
{"formula": "SrBiMn2O6", "space_group": "I4mm", "property": "magnetocrystalline anisotropy and orbital moments", "method": {"name": "r²SCAN with spin–orbit coupling, by second variation with a local stand-in for r²SCAN's exchange–correlation kernel in the spins' response", "program": "dft", "known_error": "On 20 ferromagnetic metals in our tests, given their measured structures and orders, it had the measured easy direction for 15 and the anisotropy constant within a factor of two for 10, but another order can reverse its sign."}, "notes": ["The finest k-mesh has 2,744 points, with 75 empty bands and a smearing of 0.1 eV.", "An element's sites are numbered as they come in the structure.", "The remaining notes are on the crystal's structure and ground state.", "r²SCAN+U can choose the wrong magnetic order, or give one to a crystal that really has none."], "caution": "The crystal's structure or ground state is in some doubt; see the notes after the results.", "values": {"anisotropy_constant_MJ_per_m3": null}, "structure": {"cell": {"a": 5.478, "c": 7.803}, "sites": [["Sr", "2a", 0, 0, 0], ["Bi", "2a", 0, 0, 0.4555], ["Mn", "4b", 0, 0.5, 0.2567], ["O", "4b", 0, 0.5, 0.0129], ["O", "8c", 0.238, 0.238, 0.2738]], "relaxed_in": "r²SCAN+U (U = 1.7 eV on Mn)", "starting_structure": "a calculated one from the Materials Project"}, "ground_state": {"method": "r²SCAN+U", "program": "dft", "energy_above_hull_meV_per_atom": 18, "magnetic_order": "ferromagnetic"}, "notes_on_the_results": {"notes": ["None of the figures below is given as a value, since it is an oxide or a halide that comes out as a metal, which is often false and then spoils the anisotropy.", "Spin–orbit coupling is added to the collinear state by second variation. In r²SCAN the spin moments within atomic spheres are Mn 2.97, O1 0.03 μB. This calculation leaves out the U, so its moments and gap differ from the ground state's. The net spin moment gives μ₀M = 0.70 T.", "The easy axis comes out as c. Spins at right angles to it, along a, cost 0.0009 meV per magnetic atom more, so K = 0.003 MJ/m³, to within about 0.042 from the k-points and their smearing.", "Orbital moments within atomic spheres, in second variation, with the spins along c and then along a, and positive where parallel to the atom's spin: Bi −0.005 and −0.008; Mn −0.018 and −0.016; O1 −0.001 and 0.002 μB.", "The remaining notes are on the crystal's structure and ground state.", "The crystal's relaxation began in space group C2 with 10 atoms in the primitive cell, and ended within 0.03 Å of the higher symmetry of space group I4mm.", "Another structure of this formula, one from the Materials Project in space group Cm, lies 7 meV per atom below the crystal.", "The crystal comes out as a metal with its U, which suits insulators: a U favours moments, and an order of charges or orbitals that would open a gap can be missed."]}, "run_times": {"this_property": ["r²SCAN single point with force-theorem magnetic anisotropy (10 atoms, 7×7×7 k-mesh, spin-polarised): 1.7 min on 4 vCPUs (Intel Xeon).", "r²SCAN single point with force-theorem magnetic anisotropy (10 atoms, 7×7×7 k-mesh, 14×14×14 k-mesh for the non-self-consistent bands, spin-polarised): 2.6 min on 16 vCPUs (Intel Xeon).", "pymatgen, Ewald sums of magnetic dipoles: 1 s on 4 vCPUs (AMD EPYC).", "Together these used 49 vCPU-minutes."]}}